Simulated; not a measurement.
{"formula": "C26H26Cl4P2W", "space_group": "P-1", "property": "electric field gradients and quadrupole couplings", "method": {"name": "r²SCAN+rVV10", "program": "dft", "known_error": "In our tests on 74 crystals, none a known magnet or with a U, 83 quadrupole couplings lay typically 10% from the measured ones, but small ones can be far off, and in four salts with nearly degenerate d orbitals Fe's Mössbauer splittings were mostly 1.6 to 3 times too large."}, "notes": ["The gradients are for atoms at rest. Vzz is the tensor's principal value of largest size. A coupling is the size of eQVzz/h, for the isotope's tabulated quadrupole moment Q (Stone, IAEA, INDC(NDS)-0833, 2021). A site's number counts its element's sites in the structure's order.", "Spin–orbit coupling is left out, which can move the gradients at and beside W. In our tests it moved some heavy elements' by next to nothing, and Bi's in Bi₂Se₃ by over half.", "We haven't compared a gradient at W with measurement, so the known error doesn't cover it.", "The gradients are those of the magnetic state, whose order, uneven filling of the orbitals or slight distortion can give a site a gradient or an asymmetry that the structure's symmetry forbids. Where it makes a site's atoms differ, the largest is given. An NQR line leaves out the hyperfine field of that order, which would split it.", "Our tests had no ²H. Where water or a CH₃, NH₃ or NH₄ group turns, a measured coupling is an average, and can be far smaller.", "The remaining notes are on the crystal's structure and ground state.", "Without a U, the gap in r²SCAN+rVV10 of a compound with moments on an open d shell can be several times too narrow.", "The magnetic orders were compared without spin–orbit coupling, which is strong on W, and can change which is lowest.", "r²SCAN+rVV10 can choose the wrong magnetic order, or give one to a crystal that really has none."], "caution": "Some of these results are doubtful; see the notes after them.", "structure": {"cell": {"a": 8.717, "b": 9.428, "c": 9.711, "alpha": 66.83, "beta": 89.39, "gamma": 62.9}, "sites": [["W", "1a", 0, 0, 0], ["C", "2i", 0.0736, 0.4234, 0.8193], ["C", "2i", 0.0754, 0.7152, 0.4039], ["C", "2i", 0.1265, 0.5398, 0.8251], ["C", "2i", 0.1778, 0.2936, 0.7717], ["C", "2i", 0.259, 0.9775, 0.5757], ["C", "2i", 0.2802, 0.9901, 0.712], ["C", "2i", 0.2841, 0.5278, 0.7844], ["C", "2i", 0.3342, 0.2841, 0.7289], ["C", "2i", 0.3865, 0.401, 0.7349], ["C", "2i", 0.3997, 0.8553, 0.5422], ["C", "2i", 0.4162, 0.2411, 0.2211], ["C", "2i", 0.4434, 0.8781, 0.8144], ["C", "2i", 0.4379, 0.2525, 0.3574], ["P", "2i", 0.1027, 0.1447, 0.7636], ["H", "2i", 0.0476, 0.5685, 0.1463], ["H", "2i", 0.0337, 0.6479, 0.5035], ["H", "2i", 0.0452, 0.6396, 0.8626], ["H", "2i", 0.1229, 0.7936, 0.428], ["H", "2i", 0.1345, 0.0632, 0.4939], ["H", "2i", 0.1832, 0.6175, 0.3777], ["H", "2i", 0.2904, 0.3249, 0.1413], ["H", "2i", 0.3267, 0.6164, 0.7923], ["H", "2i", 0.3276, 0.3449, 0.3856], ["H", "2i", 0.3809, 0.8473, 0.436], ["H", "2i", 0.4166, 0.1841, 0.6925], ["H", "2i", 0.4613, 0.885, 0.9215], ["H", "2i", 0.5094, 0.3906, 0.7028], ["Cl", "2i", 0.1784, 0.0307, 0.1541], ["Cl", "2i", 0.2315, 0.7174, 0.0515]], "relaxed_in": "r²SCAN+rVV10", "starting_structure": "a measured one from the Crystallography Open Database"}, "values": {"sites": {"W": {"Vzz_1e21_V_per_m2": -31.5, "asymmetry": 0.12}, "C1": {"Vzz_1e21_V_per_m2": 3.03, "asymmetry": 0.15}, "C2": {"Vzz_1e21_V_per_m2": 0.98, "asymmetry": 0.16}, "C3": {"Vzz_1e21_V_per_m2": 3.15, "asymmetry": 0.06}, "C4": {"Vzz_1e21_V_per_m2": 2.02, "asymmetry": 0.88}, "C5": {"Vzz_1e21_V_per_m2": 2.89, "asymmetry": 0.14}, "C6": {"Vzz_1e21_V_per_m2": 1.95, "asymmetry": 0.8}, "C7": {"Vzz_1e21_V_per_m2": 3.42, "asymmetry": 0.02}, "C8": {"Vzz_1e21_V_per_m2": 3.05, "asymmetry": 0.15}, "C9": {"Vzz_1e21_V_per_m2": 3.09, "asymmetry": 0.12}, "C10": {"Vzz_1e21_V_per_m2": 2.96, "asymmetry": 0.1}, "C11": {"Vzz_1e21_V_per_m2": 3.1, "asymmetry": 0.07}, "C12": {"Vzz_1e21_V_per_m2": 3.02, "asymmetry": 0.15}, "C13": {"Vzz_1e21_V_per_m2": 3.1, "asymmetry": 0.19}, "P": {"Vzz_1e21_V_per_m2": -7.61, "asymmetry": 0.14}, "H1": {"Vzz_1e21_V_per_m2": 2.81, "asymmetry": 0.07, "isotope": "2H", "quadrupole_coupling_size_MHz": 0.194, "highest_NQR_line_MHz": 0.149}, "H2": {"Vzz_1e21_V_per_m2": 2.79, "asymmetry": 0.0, "isotope": "2H", "quadrupole_coupling_size_MHz": 0.193, "highest_NQR_line_MHz": 0.145}, "H3": {"Vzz_1e21_V_per_m2": 2.81, "asymmetry": 0.06, "isotope": "2H", "quadrupole_coupling_size_MHz": 0.195, "highest_NQR_line_MHz": 0.149}, "H4": {"Vzz_1e21_V_per_m2": 2.82, "asymmetry": 0.01, "isotope": "2H", "quadrupole_coupling_size_MHz": 0.195, "highest_NQR_line_MHz": 0.147}, "H5": {"Vzz_1e21_V_per_m2": 2.86, "asymmetry": 0.07, "isotope": "2H", "quadrupole_coupling_size_MHz": 0.198, "highest_NQR_line_MHz": 0.152}, "H6": {"Vzz_1e21_V_per_m2": 2.85, "asymmetry": 0.01, "isotope": "2H", "quadrupole_coupling_size_MHz": 0.197, "highest_NQR_line_MHz": 0.148}, "H7": {"Vzz_1e21_V_per_m2": 2.89, "asymmetry": 0.06, "isotope": "2H", "quadrupole_coupling_size_MHz": 0.2, "highest_NQR_line_MHz": 0.153}, "H8": {"Vzz_1e21_V_per_m2": 2.85, "asymmetry": 0.05, "isotope": "2H", "quadrupole_coupling_size_MHz": 0.197, "highest_NQR_line_MHz": 0.15}, "H9": {"Vzz_1e21_V_per_m2": 2.91, "asymmetry": 0.06, "isotope": "2H", "quadrupole_coupling_size_MHz": 0.201, "highest_NQR_line_MHz": 0.153}, "H10": {"Vzz_1e21_V_per_m2": 2.87, "asymmetry": 0.06, "isotope": "2H", "quadrupole_coupling_size_MHz": 0.198, "highest_NQR_line_MHz": 0.152}, "H11": {"Vzz_1e21_V_per_m2": 2.87, "asymmetry": 0.07, "isotope": "2H", "quadrupole_coupling_size_MHz": 0.198, "highest_NQR_line_MHz": 0.152}, "H12": {"Vzz_1e21_V_per_m2": 2.82, "asymmetry": 0.07, "isotope": "2H", "quadrupole_coupling_size_MHz": 0.195, "highest_NQR_line_MHz": 0.15}, "H13": {"Vzz_1e21_V_per_m2": 2.89, "asymmetry": 0.06, "isotope": "2H", "quadrupole_coupling_size_MHz": 0.2, "highest_NQR_line_MHz": 0.153}, "Cl1": {"Vzz_1e21_V_per_m2": 10.2, "asymmetry": 0.24, "Vzz_axis": "towards a neighbouring W", "isotope": "35Cl", "quadrupole_coupling_size_MHz": 20.2, "highest_NQR_line_MHz": 10.2}, "Cl2": {"Vzz_1e21_V_per_m2": 10.1, "asymmetry": 0.27, "Vzz_axis": "towards a neighbouring W", "isotope": "35Cl", "quadrupole_coupling_size_MHz": 19.9, "highest_NQR_line_MHz": 10.0}}}, "ground_state": {"method": "r²SCAN+rVV10", "program": "dft", "energy_above_hull_meV_per_atom": 128, "magnetic_order": "ferromagnetic", "kind_of_order_is_decided_in_this_method": false}, "notes_on_the_results": {"notes": ["By Löwdin's projections, Cl1's p orbital along the axis of Vzz holds 1.69 electrons, and the two across it 1.87 each on average; Cl2's p orbital along the axis of Vzz holds 1.69 electrons, and the two across it 1.86 each on average. These counts move charge from anions to cations, so they compare only between sites with like neighbours, and to about 0.03 electron. In our tests an imbalance of under 0.2 electron followed the gradient poorly.", "Where the asymmetry is near 1, Vzz's sign and axis say little.", "The remaining notes are on the crystal's structure and ground state.", "The magnetic order is undecided, since the lowest states are too close to rank with confidence. The spins lie 8.7 Å or more apart and hardly couple, so they would be paramagnetic at all but the lowest temperatures."]}, "run_times": {"this_property": ["r²SCAN+rVV10 single point with electric field gradients (59 atoms, 80 k-points, spin-polarised): 87 s on 16 vCPUs (Intel Xeon).", "r²SCAN+rVV10 single point (59 atoms, 80 k-points, spin-polarised): 3.4 min on 16 vCPUs (Intel Xeon).", "Together these used 78 vCPU-minutes."]}}